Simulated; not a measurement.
{"formula": "WPd4Ag", "space_group": "Pmmm", "property": "orbital make-up of the electronic states", "method": {"name": "r²SCAN, with Löwdin's projections of the states", "program": "our DFT code", "known_error": "In our tests on 61 crystals, our DFT code and VASP agreed within 0.05 eV on a centre and 1 point on a share nine times in ten, but another choice of orbitals often changes a share by 10 to 60% of itself, and typically moves a centre by 0.1 eV, or by 0.3 for an early metal's d and 0.7 for a metal's p."}, "notes": ["Our DFT code projects the states on free atoms' orbitals, made orthogonal by Löwdin's method, and our own script averages over energy, so counts and shares are approximate.", "A shell's centre is the mean energy of the middle 80% of its filled states, over all its element's atoms, and its marks are the means around their 10% and 90% points. Its count includes its share of the bonds, so a formally empty shell has one too.", "Energies are from the Fermi level, and states are counted down to −12 eV, or −17 for W 5d. A shell may have gaps between its marks, so its centre is a mean and needn't be a level. Weight in a distant band can pull a mark far out, and the centre too.", "Densities of states are of both spins, and are converged to about 5%, except beside narrow peaks and in dips. Those at the Fermi level are averaged over about 0.1 eV, so beside a steep edge they take in its tail.", "The rest of the states lies in shells that aren't named, such as most elements' outer s, or in no orbital, as between the atoms. Most metals' empty p shells aren't projected on, so their neighbours' counts and shares take in part of that weight.", "These states are calculated without spin–orbit coupling, which would split W 5d."], "structure": {"cell": {"a": 2.771, "b": 3.988, "c": 8.279}, "sites": [["W", "1a", 0, 0, 0], ["Pd", "2q", 0, 0, 0.3214], ["Pd", "2t", 0.5, 0.5, 0.1602], ["Ag", "1h", 0.5, 0.5, 0.5]], "relaxed_in": "r²SCAN", "starting_structure": "a calculated one from the Alexandria database"}, "values": {"filled_shells": {"W 5d": {"electrons_per_atom": 4.7, "centre_eV": -3.09, "lower_mark_eV": -5.6, "upper_mark_eV": -0.5}, "Pd 4d": {"electrons_per_atom": 9.3, "centre_eV": -3.07, "lower_mark_eV": -5.3, "upper_mark_eV": -1.1}, "Ag 4d": {"electrons_per_atom": 9.8, "centre_eV": -4.5, "lower_mark_eV": -5.7, "upper_mark_eV": -2.4}}, "states_at_the_fermi_level_per_eV_per_atom": 0.5, "mean_states_per_eV_per_atom_in_ranges_from_the_fermi_level": {"−1.5 to 0 eV": 1.08, "−0.3 to 0 eV": 0.54, "0 to 0.3 eV": 0.48, "0 to 1.5 eV": 0.55}, "shares_at_the_fermi_level_percent": {"Pd 4d": 44, "W 5d": 34, "Ag 4d": 2, "the rest": 20}, "states_at_the_fermi_level_per_eV_per_atom_of_its_element": {"W 5d": 1.01, "Pd 4d": 0.32, "Ag 4d": 0.074}}, "ground_state": {"method": "r²SCAN", "program": "our DFT code", "energy_above_hull_meV_per_atom": 33, "magnetic_order": "none"}, "notes_on_the_results": {"notes": ["Within 1.5 eV of the Fermi level the density of states, per eV and atom and averaged over about 0.1 eV, is highest (1.86) at −1.05 eV. Within 1.5 eV of the Fermi level it is lowest (0.46) at +0.30 eV."]}, "run_times": {"this_property": ["Our DFT code, r²SCAN single point with density of states (6 atoms, 585 k-points, 3,264-point k-mesh for the density of states): 25 s on 16 vCPUs (Intel Xeon)."]}}